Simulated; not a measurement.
{"formula": "MnVTe4", "space_group": "P2/m", "property": "electric field gradients and quadrupole couplings", "method": {"name": "r²SCAN+rVV10", "program": "dft", "known_error": "In our tests on 74 crystals, none a known magnet or with a U, 83 quadrupole couplings lay typically 10% from the measured ones, but small ones can be far off, and in four salts with nearly degenerate d orbitals Fe's Mössbauer splittings were mostly 1.6 to 3 times too large."}, "notes": ["The gradients are for atoms at rest. Vzz is the tensor's principal value of largest size. A coupling is the size of eQVzz/h, for the isotope's tabulated quadrupole moment Q (Stone, IAEA, INDC(NDS)-0833, 2021). A site's number counts its element's sites in the structure's order.", "Spin–orbit coupling is left out, which can move the gradients at and beside Te. In our tests it moved some heavy elements' by next to nothing, and Bi's in Bi₂Se₃ by over half.", "The gradients are those of the magnetic state, whose order, uneven filling of the orbitals or slight distortion can give a site a gradient or an asymmetry that the structure's symmetry forbids. Where it makes a site's atoms differ, the largest is given. An NQR line leaves out the hyperfine field of that order, which would split it.", "The remaining notes are on the crystal's structure and ground state.", "r²SCAN+rVV10 can give a metal moments that are too large, or that the real one lacks, and can choose the wrong order."], "caution": "Some of these results are doubtful; see the notes after them.", "structure": {"cell": {"a": 6.665, "b": 3.697, "c": 6.858, "beta": 108.27}, "sites": [["Mn", "1a", 0, 0, 0], ["V", "1e", 0.5, 0.5, 0], ["Te", "2m", 0.2489, 0, 0.7514], ["Te", "2n", 0.2466, 0.5, 0.2458]], "relaxed_in": "r²SCAN+rVV10", "starting_structure": "a calculated one from the Alexandria database"}, "values": {"sites": {"Mn": {"Vzz_1e21_V_per_m2": 1.54, "asymmetry": 0.72, "isotope": "55Mn", "quadrupole_coupling_size_MHz": 12.3, "highest_NQR_line_MHz": 3.41}, "V": {"Vzz_1e21_V_per_m2": 3.74, "asymmetry": 0.73, "Vzz_axis": "along b", "isotope": "51V", "quadrupole_coupling_size_MHz": 4.7, "highest_NQR_line_MHz": 0.95}, "Te1": {"Vzz_1e21_V_per_m2": -19.6, "asymmetry": 0.9}, "Te2": {"Vzz_1e21_V_per_m2": -19.2, "asymmetry": 0.38}}}, "ground_state": {"method": "r²SCAN+rVV10", "program": "dft", "energy_above_hull_meV_per_atom": 49, "magnetic_order": "ferromagnetic"}, "notes_on_the_results": {"notes": ["By Löwdin's projections, V's d orbitals hold 3.85 electrons, and dxy + dx²−y² − (dxz + dyz)/2 − dz² is +0.18, with z along the axis of Vzz. These counts move charge from anions to cations, so they compare only between sites with like neighbours, and to about 0.03 electron. A positive imbalance makes Vzz more positive, but uneven p orbitals, which aren't counted, often outweigh it.", "At Mn, Te1 and Te2, a coarser mesh of k-points may change the gradient by up to a quarter, or by 0.04 × 10²¹ V/m² where it is small.", "Where the asymmetry is near 1, Vzz's sign and axis say little."]}, "run_times": {"this_property": ["r²SCAN+rVV10 single point with electric field gradients, 2 runs (6 atoms, spin-polarised): 55 s (1,152 k-points) and 92 s (2,376 k-points) on 16 vCPUs (AMD EPYC).", "r²SCAN+rVV10 single point (6 atoms, 560 k-points, spin-polarised): 50 s on 16 vCPUs (AMD EPYC).", "Together these used 53 vCPU-minutes."]}}